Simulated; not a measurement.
{"material": "amorphous Al₅₇Hf₂₄Nb₁₉ oxide", "family": "amorphous high-κ oxides", "design": {"base": "Al", "second": "Hf", "second_percent": 24, "third": "Nb", "third_percent": 19, "fourth": null, "fourth_percent": 0, "nitrogen": 0}, "nominal_atomic_percent": {"Al": 20.28, "Hf": 8.54, "Nb": 6.76, "O": 64.41}, "method": "One cell of this glass, which learned potentials quenched from the melt and DFT then relaxed. One cell's values scatter about the glass's. Springs kept the hot anions from pairing. So fast a quench leaves more disorder than a real glass has, and the composition may really crystallise or unmix. VASP then calculated the cells in r²SCAN+rVV10 at one k-point, without spin. A cell counts as relaxed if no force is over 0.15 eV/Å. A learned potential proposes how the ions follow a strain or a field, and directions in which it slides are pinned. That can leave one cell's modulus a fifth too high. The moduli are Voigt's averages, an upper bound. Neighbours are counted within 1.32 times the cation's usual distance to its three nearest anions, and their means are over the cations. The mean bond length averages each kind of bond's median. The formation energy is from the elements' crystals and molecules, whose runs had their own cutoff and k-meshes, with no correction. The electrons' responses are plain r²SCAN's. The spectrum is of independent electrons on a finer mesh, with the empty bands raised by HSE06's shift. Tauc's line is fitted where α is 30,000 to 200,000 per cm, and no gap is given where it ends well below the cells' lowest transitions. The index is at 633 nm, from ε∞ in a finite field, with that spectrum's dispersion.", "check_against_measurements": {"summary": "Against measurements on dense films and bulk glasses of oxides and oxynitrides, this method's mean error, and its root-mean-square error in a change, were: density 1% low and 5% (45 cases); Young's modulus 18% low and 21% (29 cases); index 1% high and 3% (34 cases); dielectric constant κ 3% low and 37% (76 cases); Tauc gap 13% low and 23% (31 cases, and 1 with no value). Over amorphous materials of all sorts, they were 1% high and 2% for 50 bond lengths, and 1% high and 13% for 53 coordination numbers. No formation energy or thermal conductivity was compared.", "properties": {"density": {"bar": "met", "least_change_taken_as_resolved": "12%"}, "Young's modulus": {"bar": "missed, with an error in a change of 21% (23% among films), against a bar of 11% and 64% for predicting no change", "least_change_taken_as_resolved": "26%"}, "refractive index": {"bar": "missed, with an error in a change of 4.1% among films, against a bar of 3.5% and 19% for predicting no change", "least_change_taken_as_resolved": "7%"}, "dielectric constant κ": {"bar": "missed, with an error in a change of 37% (45% among films), against a bar of 15% and 90% for predicting no change", "least_change_taken_as_resolved": "57%"}, "Tauc gap": {"bar": "missed, with an error in a change of 23%, against a bar of 9% and 39% for predicting no change", "least_change_taken_as_resolved": "26%"}, "mean bond length": {"bar": "missed, with an error in a change of 2.7% among films, against a bar of 2% and 22% for predicting no change", "least_change_taken_as_resolved": "4%"}, "mean coordination number": {"bar": "missed, with an error in a change of 13% (15% among films), against a bar of 10% and 69% for predicting no change", "least_change_taken_as_resolved": "17%"}}}, "atoms_in_the_cell": {"Al": 21, "Hf": 9, "Nb": 7, "O": 67}, "density_g_per_cm3": 5.599, "youngs_modulus_gpa": 158.165, "mean_coordination": 5.595, "mean_bond_length_angstrom": 1.952, "formation_energy_ev_per_atom": -3.255, "static_dielectric_constant": 15.53, "refractive_index": 1.987, "tauc_gap_ev": 4.253, "bulk_modulus_gpa": 122.855, "shear_modulus_gpa": 61.522, "electronic_dielectric_constant": 3.823, "hse06_gap_between_levels_at_gamma_ev": 4.294, "failures": [], "structure_from_the_learned_potential": {"cubic_cell_side_angstrom": 10.525, "positions_angstrom": {"Al": [[8.365, 3.29, 9.675], [8.814, 8.635, 5.507], [1.095, 3.533, 9.98], [1.321, 9.674, 4.749], [9.43, 9.53, 2.79], [9.345, 0.87, 5.095], [6.438, 8.621, 3.919], [4.81, 6.648, 8.867], [0.706, 6.699, 5.059], [5.417, 4.458, 5.961], [0.762, 8.794, 9.759], [9.175, 6.899, 2.401], [6.506, 2.658, 4.051], [7.392, 1.099, 1.211], [9.945, 0.615, 0.294], [6.139, 4.886, 0.323], [8.348, 5.451, 4.821], [1.541, 8.774, 1.854], [1.19, 2.251, 6.14], [7.452, 6.656, 7.09], [3.442, 7.132, 0.471]], "Hf": [[2.684, 5.071, 7.06], [1.024, 4.694, 2.851], [8.623, 4.012, 2.385], [5.732, 0.464, 5.867], [3.637, 3.776, 0.973], [8.306, 10.331, 8.167], [4.23, 0.004, 2.9], [4.326, 7.931, 6.172], [5.286, 2.514, 8.359]], "Nb": [[2.499, 0.937, 0.016], [2.731, 0.104, 7.262], [5.153, 9.909, 9.723], [10.306, 5.615, 8.224], [8.032, 7.524, 9.704], [8.222, 3.06, 6.556], [4.215, 5.718, 3.491]], "O": [[1.687, 4.409, 0.902], [5.883, 9.569, 2.561], [3.995, 0.882, 9.181], [3.072, 4.221, 2.941], [4.536, 9.67, 4.832], [8.343, 5.953, 8.515], [3.302, 1.743, 1.609], [8.275, 8.481, 3.616], [8.474, 1.682, 10.396], [1.966, 3.748, 5.806], [1.593, 1.576, 7.744], [8.514, 6.945, 5.736], [1.99, 9.822, 8.957], [5.325, 3.399, 10.218], [9.449, 4.491, 6.866], [9.275, 10.144, 6.358], [9.765, 9.89, 9.519], [7.052, 5.113, 6.212], [4.553, 9.501, 7.554], [10.342, 3.135, 2.762], [10.288, 0.023, 3.903], [8.231, 8.306, 7.78], [7.782, 4.271, 0.52], [4.513, 8.108, 9.934], [3.752, 7.024, 2.174], [3.927, 5.644, 10.164], [10.132, 5.569, 4.289], [0.122, 8.342, 5.082], [10.039, 2.339, 5.635], [7.63, 1.31, 5.064], [10.494, 8.183, 2.386], [1.8, 0.706, 5.47], [3.657, 9.994, 0.767], [5.412, 7.24, 4.317], [8.066, 3.69, 4.46], [10.027, 5.499, 1.735], [2.336, 9.524, 3.232], [6.989, 9.175, 9.658], [4.504, 4.213, 7.545], [4.061, 5.735, 5.57], [6.162, 2.729, 6.237], [0.673, 1.842, 0.006], [0.934, 10.118, 0.81], [0.89, 6.252, 6.767], [2.433, 8.975, 6.147], [6.4, 6.399, 9.935], [5.805, 7.098, 7.434], [7.891, 5.84, 3.11], [4.119, 1.403, 6.779], [8.841, 1.759, 7.739], [8.429, 7.607, 0.936], [6.406, 0.664, 8.044], [3.39, 6.891, 7.752], [5.221, 4.916, 1.821], [5.203, 1.411, 4.018], [9.947, 4.019, 9.47], [1.83, 7.799, 0.398], [8.788, 0.05, 1.589], [5.443, 4.174, 4.212], [7.244, 2.37, 2.409], [2.063, 6.277, 4.006], [5.95, 0.604, 0.387], [1.498, 4.774, 8.693], [7.181, 3.43, 8.384], [6.926, 9.239, 5.564], [2.781, 2.797, 9.856], [10.276, 7.303, 9.275]]}}, "structure_relaxed_by_dft": {"cubic_cell_side_angstrom": 10.493, "positions_angstrom": {"Al": [[8.373, 2.999, 9.513], [8.81, 8.648, 5.989], [1.083, 3.48, 9.901], [1.3, 9.668, 4.785], [9.435, 9.391, 2.9], [9.315, 0.852, 5.195], [6.539, 8.67, 3.851], [4.778, 6.59, 8.815], [0.642, 6.748, 5.029], [5.33, 4.433, 5.898], [0.772, 8.637, 9.609], [9.121, 6.825, 2.426], [6.454, 2.664, 4.027], [7.187, 0.699, 1.514], [9.945, 0.53, 0.419], [6.258, 4.804, 0.307], [8.253, 5.463, 4.725], [1.601, 8.751, 1.889], [1.166, 2.298, 6.107], [7.371, 6.558, 7.037], [3.406, 7.17, 0.423]], "Hf": [[2.626, 5.11, 6.935], [1.012, 4.711, 2.838], [8.62, 3.879, 2.339], [5.74, 0.461, 5.894], [3.615, 3.884, 0.906], [8.342, 0.006, 8.393], [4.211, 0.069, 2.908], [4.307, 7.933, 6.108], [5.208, 2.538, 8.337]], "Nb": [[2.486, 0.939, 0.134], [2.691, 0.154, 7.282], [5.152, 9.894, 9.655], [10.234, 5.498, 8.149], [8.045, 7.502, 9.628], [8.113, 3.09, 6.509], [4.263, 5.772, 3.41]], "O": [[1.635, 4.378, 0.868], [6.15, 9.913, 2.556], [3.909, 0.822, 9.134], [3.086, 4.314, 2.877], [4.664, 9.597, 4.731], [8.285, 5.935, 8.436], [3.305, 1.752, 1.673], [8.204, 8.241, 3.331], [8.413, 1.363, 10.263], [1.949, 3.764, 5.66], [1.584, 1.658, 7.722], [8.371, 6.963, 5.677], [1.947, 9.769, 8.904], [5.27, 3.438, 10.17], [9.376, 4.525, 6.733], [9.322, 10.27, 6.593], [9.791, 9.699, 9.652], [6.984, 5.049, 6.157], [4.628, 9.505, 7.433], [10.368, 3.1, 2.829], [10.219, 10.484, 3.998], [8.243, 8.378, 7.732], [7.814, 4.007, 0.451], [4.5, 8.089, 9.842], [3.683, 7.109, 2.13], [3.794, 5.662, 10.094], [10.02, 5.68, 4.207], [0.051, 8.38, 5.253], [9.963, 2.356, 5.685], [7.621, 1.36, 5.198], [0.057, 8.103, 2.455], [1.763, 0.734, 5.494], [3.696, 9.917, 0.849], [5.459, 7.278, 4.199], [8.03, 3.665, 4.438], [9.977, 5.42, 1.713], [2.359, 9.536, 3.292], [6.99, 9.152, 9.656], [4.435, 4.235, 7.498], [4.087, 5.755, 5.488], [6.069, 2.738, 6.187], [0.636, 1.813, 10.48], [1.039, 10.222, 1.007], [0.85, 6.228, 6.716], [2.469, 8.991, 6.105], [6.376, 6.334, 9.881], [5.773, 7.086, 7.388], [7.806, 5.679, 2.99], [4.097, 1.417, 6.774], [8.85, 1.949, 7.897], [8.507, 7.429, 0.839], [6.403, 0.704, 8.026], [3.358, 6.894, 7.682], [5.247, 5.01, 1.751], [5.134, 1.448, 4.064], [9.894, 3.955, 9.389], [1.789, 7.826, 0.365], [8.813, 10.471, 1.707], [5.425, 4.18, 4.139], [7.219, 2.225, 2.445], [2.03, 6.325, 4.03], [5.905, 0.669, 0.296], [1.498, 4.654, 8.559], [7.084, 3.448, 8.335], [7.107, 9.322, 5.441], [2.776, 2.758, 9.856], [10.264, 7.199, 9.141]]}}, "run_times": ["melt and quench on the learned potential PET-MAD-S 1.6 (with VASP's single points, to correct its pressure), 6 runs (101 to 104 atoms): 6,190 to 6,528 s each on 4 vCPUs (AMD EPYC).", "r²SCAN+rVV10 relaxation in VASP, 6 runs (101 to 104 atoms): 344 to 742 s each on 16 vCPUs (AMD EPYC, Intel Xeon).", "r²SCAN response to a field in VASP, 4 runs (101 to 104 atoms): 861 to 2,379 s each on 16 vCPUs (AMD EPYC, Intel Xeon).", "r²SCAN+rVV10 force constants in VASP, 4 runs (101 to 104 atoms): 533 to 749 s each on 16 vCPUs (AMD EPYC, Intel Xeon).", "r²SCAN+rVV10 elastic constants in VASP, 6 runs (101 to 104 atoms): 608 to 1,317 s each on 16 vCPUs (AMD EPYC, Intel Xeon).", "HSE06 levels in VASP, 4 runs (101 to 104 atoms): 174 to 226 s each on 16 vCPUs (AMD EPYC, Intel Xeon).", "r²SCAN optical spectrum in VASP, 4 runs (101 to 104 atoms): 554 to 712 s each on 16 vCPUs (AMD EPYC, Intel Xeon)."]}